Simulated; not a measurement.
{"formula": "TlAgSe2", "space_group": "P6/mmm", "property": "relaxed structure and ground state", "method": {"name": "B3LYP", "program": "dft", "in_general": "The crystal is relaxed with density functional theory in a plane-wave PAW code, using B3LYP, a hybrid functional that was fitted to molecules, with a fifth of exact exchange, with spin. DFT starts from a learned potential's guess (PET-MAD or PET-OMat) where that lies near the starting structure, and from the starting structure too where the guess goes far. A few collinear magnetic orders are tried wherever a moment survives, and the relaxation keeps the starting symmetry unless such an order lowers it. All this is at 0 K, for perfectly ordered crystals, without zero-point energy, spin–orbit coupling, a Hubbard U or long-range dispersion forces. Here r²SCAN relaxes each crystal first and searches its magnetic orders. B3LYP then relaxes it again on a coarser k-mesh, and its energy is corrected to the usual mesh by the change that r²SCAN shows between the two. In HSE06, where we tested it, that leaves an error of about 2 meV per atom in an insulator, and up to 20 in a metal. Where both functionals give a crystal no moments and a gap of over 0.15 eV, and r²SCAN shows that the coarser mesh displaces its structure, that is corrected in the same way."}, "caution": "Some of these results are doubtful; see the notes after them.", "values": {"volume_Å3_per_atom": 61.4, "density_g_per_cm3": 3.18, "formation_energy_eV_per_atom": -0.075, "band_gap_eV": 0.0, "magnetic_order": "none"}, "structure": {"cell": {"a": 12.603, "c": 10.712}, "sites": [["Tl", "2e", 0, 0, 0.2665], ["Tl", "4h", "1/3", "2/3", 0.1812], ["Ag", "6j", 0.3297, 0, 0], ["Se", "6l", 0.2265, 0.453, 0], ["Se", "6m", 0.114, 0.228, 0.5]], "relaxed_in": "B3LYP", "starting_structure": "a measured one from the Crystallography Open Database", "before_relaxation": {"space_group": "P-31m", "cell": {"a": 9.7, "c": 8.25}, "sites": [["Tl", "2e", 0, 0, 0.242], ["Tl", "4h", "1/3", "2/3", 0.242], ["Ag", "6k", 0.35, 0, 0.242], ["Se", "6i", 0.142, 0.858, 0], ["Se", "6j", 0.142, 0.858, 0.5]]}}, "measured": ["The calculation began from the structure of COD 1509541 (Kristallografiya 10 199 1965)."], "notes_on_the_results": {"notes": ["Relaxed TlAgSe₂: space group P6/mmm, 24 atoms in the primitive cell, 61.40 Å³ per atom, 3.18 g/cm³", "The crystal began in space group P-31m with 24 atoms in the primitive cell, and ended within 0.03 Å of this higher symmetry.", "Neighbours: Tl1 has 6 Se at 3.53 Å. Tl2 has 3 Se at 3.03 Å [TlSe₃ trigonal pyramid]. Ag has 2 Se at 2.48 Å (174° apart). Se1 has 2 Ag at 2.48 Å (114° apart) and 2 Tl at 3.03 Å. Se2 has 2 Se at 2.49 Å (120° apart) and 2 Tl at 3.53 Å. The shortest Tl–Tl distance is 3.88 Å.", "The strongest bonds, judged by their lengths, form layers and separate Tl₂Se₆ groups, and the shortest contact between those is Tl–Ag at 5.04 Å.", "Formation energy: −0.075 eV per atom, from hcp Tl (space group P6_3/mmc), fcc Ag (space group Fm-3m) and trigonal Se (space group P3_121).", "Magnetism: no moments. No lower state with moments came from a search in r²SCAN, or from a start with high spins in B3LYP.", "B3LYP began from the starting structure, and ran on a coarser k-mesh. Its energy is corrected to the usual mesh by the change that r²SCAN shows between the two, which in a metal leaves it uncertain by 5 to 20 meV per atom.", "r²SCAN had relaxed the crystal to 28.27 Å³ per atom.", "The first relaxation, in r²SCAN, raised the symmetry, so B3LYP was also started from the starting structure. That start ended 167 meV per atom lower. The second one's result is given.", "Band gap (B3LYP): none, so it is a metal."], "on_the_method": {"caveats": ["This structure dates from 1965 and is probably wrong: it has flat rings of six Se, and most of its Tl has no bond to Se."]}}, "run_times": {"this_calculation": ["The learned potential PET-MAD, first guess at the structure, which DFT may not use (24 atoms): 13 s on 4 vCPUs (AMD EPYC).", "r²SCAN single point, 6 runs (24 atoms): from 11 s (12 k-points) to 2.4 min (24 k-points, spin-polarised) on 4 vCPUs, summing to 5.3 min.", "r²SCAN single point, 18 runs: from 9 s (24 atoms, 80 k-points, light settings) to 94 s (24 atoms, 80 k-points, spin-polarised, light settings) on 16 vCPUs, summing to 10 min.", "r²SCAN relaxation, 5 runs (24 atoms): from 14 s (36 k-points, 2 steps) to 73 s (80 k-points, spin-polarised, 7 steps) on 16 vCPUs, summing to 4.6 min.", "B3LYP single point, 4 runs (24 atoms, 12 k-points): 3.0 to 7.2 min each on 16 vCPUs, summing to 19 min.", "B3LYP single point, 4 runs (24 atoms, 12 k-points, spin-polarised): 6.0 to 24 min each on 32 vCPUs, summing to 46 min.", "PBEsol+U single point, 2 runs (24 atoms, 2×2×2 k-mesh, spin-polarised): 20 to 39 s each on 4 vCPUs (Intel Xeon).", "B3LYP relaxation, 2 runs (24 atoms, 12 k-points): 18 min (spin-polarised, 5 steps) and 44 min (8 steps) on 32 vCPUs.", "B3LYP relaxation, 2 runs (24 atoms, 12 k-points): 23 min (8 steps) and 3.0 h (41 steps) on 16 vCPUs (AMD EPYC).", "Together these used 121 vCPU-hours."]}}